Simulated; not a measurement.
{"step": "Ta(N(CH3)2)* + H* → Ta* + HN(CH3)2*", "face": "ε-TaN(10-11)", "about": "Part of a network of reactions for the thermal atomic layer deposition of TaN on itself. The slab was cut from the crystal at rev-vdW-DF2's lattice (a = 5.210, c = 2.913 Å), and is 9.2 Å thick, with its lowest 58% of atoms held and N outermost. In rev-vdW-DF2 it had the lowest surface energy of 12 endings with the film's own formula, of 4 low-index faces that aren't polar, each in its smallest cell. In rev-vdW-DF2's tests of this slab with Cl, CO and an adatom, a finer k-mesh than the energies' moved an energy of adsorption by up to 0.02 eV (0.7%), a wider cell (where the site was the same) by 0.006 eV (0.3%), and more held layers by 0.03 eV (1.1%), where the percentages are of those energies' mean size. Vibrations are taken on a rigid slab, so by the reduced mass the stretch of a bond to one of its N, other than H's, can be a quarter or more too low. The film is taken to be this form of the crystal, though it may grow in another, or be amorphous.", "method": "Plane-wave PAW DFT in our DFT code. rev-vdW-DF2 made the structures and vibrations, from starts that learned potentials proposed, and r²SCAN+rVV10, optB88-vdW and RPBE are single points on those structures. optB88-vdW is close kin to rev-vdW-DF2, so their agreement shows little, and RPBE has no dispersion, so it binds large fragments too weakly. A star marks what is adsorbed. Each fragment is alone in its cell on a clean face, where a film that grows is crowded and rough. Energies are electronic, with no zero-point energy unless they say so. The slab is Ta48N48, with its lowest 56 atoms held, in a cell of 1.12 nm² by 27.5 Å, with a dipole correction. Its k-mesh is 2×2 shifted for structures and 3×3 shifted for energies, which are extrapolated from a Gaussian smearing of 0.2 eV. Each energy had a search for lower electronic states. rev-vdW-DF2's also tested for a magnet, and the other methods have spin only where it found one. Wavenumbers are with the slab held still, so by the reduced mass the stretch of a bond to one of its atoms is too low, by up to about half where that atom is much the lighter. Reactants and products are each at their lowest found, and apart, from runs that aren't among those timed here. Atoms count as bonded within 1.22 times the sum of their covalent radii plus 0.1 Å, and hollows of different stacking aren't told apart.", "search": "The learned potential PET-MAD began 18 scans and 40 guesses with the bonds half made, and refined the lowest. Another learned potential climbed from 32 copies of the lowest tops. DFT tried 1 of the lowest paths, and a lower one may exist. Moves between sites and conformers are taken to be faster than the step. One calculator jumped between all these structures, which is the likely cause of any warning on its trajectory's energy.", "known_errors": ["Against 15 barriers of small molecules on Ru, Rh, Ir and NiAl, derived from measurements (three are those of functionals that match molecular beams, one of them RPBE), the mean absolute error was 0.41 eV (46% of the mean size) in rev-vdW-DF2, 0.50 (55%) in r²SCAN+rVV10, 0.35 (39%) in optB88-vdW and 0.16 (18%) in RPBE. On average rev-vdW-DF2 put the 7 from the gas 0.56 eV (77%) too low, the 5 splittings on the surface 0.29 eV (31%) too low and the 3 recombinations 0.28 eV (22%) too high. In rev-vdW-DF2, 29 differences between them of over 0.2 eV (0.87 on average) were 58% off, and 86% had the right sign. So rev-vdW-DF2 missed our pass mark (0.2 eV and 25%, with differences under 50% off and 85% right in sign). RPBE met it. Trends between faces are barely tested. No measured case had a halogen, a precursor or a large ligand, or was on Mo or a silicide.", "In all 26 whole reactions that were checked against tabulated enthalpies (of metal halides, carbonyls and RuO₄), all four methods put the way from the gaseous precursor to the film too far uphill, by a mean 1.6 to 1.9 eV a molecule (47% to 57% of the mean size). Their spread doesn't show this error, and how it's shared among the steps is unknown.", "A random 162 steps were searched again on PET-MAD alone, about three times as hard and from another seed. In rev-vdW-DF2 its top was over 0.1 eV lower (about 14% of a typical barrier) in 24, and that much higher in 11. Only 10 of the lower ones were converged saddles that lead to the products, and those were at most 0.5 eV lower.", "As a test of the program alone, VASP made r²SCAN+rVV10 single points on the same structures for 1099 steps of smaller fragments without spin. Its barriers differed from our DFT code's by a mean 0.004 eV (0.6% of their mean size), and by at most 0.03."], "outcome": "The top is a saddle that was converged on DFT's forces, with a negative curvature along its mode. DFT relaxations from its two sides gave the structures before and after it. Those could stop at 0.05 eV/Å, so either may be a shelf and no true minimum. It's the highest point of a path of several stages, not all of which DFT followed.", "top_above_the_reactants_eV": {"rev-vdW-DF2": 2.33, "r²SCAN+rVV10": 2.48, "optB88-vdW": 2.35, "RPBE": 2.72, "range": "0.39 eV, 16% of their mean size (0.15 eV without RPBE)"}, "reaction_energy_eV": {"rev-vdW-DF2": 1.26, "r²SCAN+rVV10": 1.39, "optB88-vdW": 1.26, "RPBE": 1.52, "range": "0.26 eV, 19% of their mean size (0.13 eV without RPBE)", "signs": "agree"}, "rates": {"about": "By transition-state theory, at kT/h over the highest in free energy of the top and the two sides, with no tunnelling, diffusion or count of equivalent paths. Where two fragments meet, a constant is per site, and is to be multiplied by both coverages. The adsorbate's atoms vibrate harmonically on a rigid slab, with imaginary modes and those under 50 cm⁻¹ raised to that, which understates the entropy of what is loosely bound.", "°C": [200, 300, 400], "forward": {"rev-vdW-DF2_zero_point_change_to_the_top_eV": 0.1, "rev-vdW-DF2_prefactor_over_the_top_at_300_°C_per_s": "1.1e+12", "log10_rate_constant_per_s": {"rev-vdW-DF2": [-13.8, -9.3, -6.1], "r²SCAN+rVV10": [-15.4, -10.6, -7.3], "optB88-vdW": [-14.0, -9.5, -6.3], "RPBE": [-18.0, -12.8, -9.1], "range": [4.2, 3.5, 3.0], "range_without_RPBE": [1.6, 1.3, 1.2]}}, "backward": {"rev-vdW-DF2_zero_point_change_to_the_top_eV": -0.07, "rev-vdW-DF2_prefactor_over_the_top_at_300_°C_per_s": "2.3e+12", "log10_rate_constant_per_s": {"rev-vdW-DF2": [1.7, 3.6, 4.9], "r²SCAN+rVV10": [1.5, 3.4, 4.8], "optB88-vdW": [1.5, 3.4, 4.8], "RPBE": [0.3, 2.4, 3.9], "range": [1.4, 1.2, 1.0], "range_without_RPBE": [0.2, 0.2, 0.1]}}}, "in_rev-vdW-DF2": {"apart": {"Ta(N(CH3)2)*": "Ta to 2 N and 4 Ta", "H*": "H to 2 Ta", "Ta*": "Ta to 2 N and 4 Ta", "HN(CH3)2*": "N to 1 Ta"}, "along_the_path": {"before": {"eV_against_the_top_on_the_structures_mesh": -0.15, "parting_Ta1–C2_Å": 2.68, "forming_N6–H11_Å": 1.04, "bonded": "Ta to 2 N and 4 Ta; N to 1 Ta"}, "top": {"eV_against_the_top_on_the_structures_mesh": 0.0, "parting_Ta1–C2_Å": 3.1, "forming_N6–H11_Å": 1.03, "bonded": "Ta to 2 N and 4 Ta"}, "after": {"eV_against_the_top_on_the_structures_mesh": -0.94, "parting_Ta1–C2_Å": 4.51, "forming_N6–H11_Å": 1.03, "bonded": "Ta to 2 N and 4 Ta; N to 1 Ta"}}, "at_the_top": {"bonds_to_the_slab_Å": {"Ta1–N(s)": [2.0, 2.02], "Ta1–Ta(s)": [2.77, 2.82, 3.12, 3.22]}, "own_bonds_Å": {"C2–N6": 1.48, "N6–C7": 1.48}, "bader_charge_e": 0.73, "bader_charges_e": {"Ta1": 0.81, "C2": 0.24, "N6": -1.02, "C7": 0.29}, "work_function_eV": {"clean": 4.28, "with_it": 3.21}, "d_band_centre_of_the_bonded_atoms_when_clean_eV": 0.95, "largest_move_of_a_slab_atom_Å": 0.22, "wavenumbers_cm-1": "99i 56 81 99 119 134 167 186 222 275 351 414 821 906 1009 1038 1080 1137 1212 1323 1388 1407 1422 1438 1459 1470 2606 2865 2893 2924 2966 3014 3229", "structure_Å": "Ta1 0.00 0.00 0.91; C2 0.87 2.60 2.36; H3 1.33 1.64 1.97; H4 -0.22 2.62 2.23; H5 1.12 2.66 3.43; N6 1.48 3.71 1.60; C7 1.15 5.00 2.24; H8 0.11 5.26 2.00; H9 1.30 4.98 3.33; H10 1.80 5.81 1.85; H11 2.50 3.55 1.61; Ta(s) -1.68 0.10 -1.28; Ta(s) 0.27 2.69 -0.84; Ta(s) 0.31 -2.54 -0.87; N(s) 0.37 0.65 -0.96; Ta(s) 2.44 0.01 -0.49; N(s) -1.17 -1.46 0.20"}}, "run_times": ["a search for a fragment's poses with the learned potential PET-MAD (106 atoms): 1,191 s on 16 vCPUs (Intel Xeon).", "a search for a step's saddles with the learned potential PET-MAD (107 atoms): 3,146 s on 16 vCPUs (Intel Xeon).", "rev-vdW-DF2 search for a saddle and its ends in our DFT code, with the learned potential PET-MAD choosing the steps (107 atoms): 1,143 s on 16 vCPUs (Intel Xeon).", "rev-vdW-DF2 relaxation of a slab in our DFT code (96 atoms): 72 s on 16 vCPUs (AMD EPYC).", "rev-vdW-DF2 single point on a slab in our DFT code, with a search for lower electronic states, 3 runs (96 to 107 atoms): 88 to 738 s each on 16 vCPUs (AMD EPYC, Intel Xeon).", "r²SCAN+rVV10 single point on a slab in our DFT code, with a search for lower electronic states, 2 runs (96 to 107 atoms): 280 to 716 s each on 16 vCPUs (AMD EPYC, Intel Xeon).", "optB88-vdW single point on a slab in our DFT code, with a search for lower electronic states, 2 runs (96 to 107 atoms): 127 s each on 16 vCPUs (AMD EPYC, Intel Xeon).", "RPBE single point on a slab in our DFT code, with a search for lower electronic states, 2 runs (96 to 107 atoms): 103 to 324 s each on 16 vCPUs (Intel Xeon).", "searches for saddles and their ends with a learned potential, and not DFT (107 atoms): 43 s on one shared H100.", "rev-vdW-DF2 force constants of an adsorbate by finite differences in our DFT code, 2 runs (107 atoms): 1,309 to 3,317 s each on 16 vCPUs (Intel Xeon)."]}